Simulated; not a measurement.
{"formula": "ZrPd2Pt5", "space_group": "I4/mmm", "property": "phonon-limited electrical resistivity", "method": {"name": "Harmonic phonons and their coupling to the electrons by linear response in PBEsol, with spin–orbit coupling, and then the Boltzmann equation, whose result our own script scales to the converged plasma energy", "program": "dft", "known_error": "In our tests on 16 heavy metals it gave 0.6 to 1.3 times the measured resistivities, and typically 0.85 times."}, "notes": ["Its metals are perfectly ordered here, and a real alloy of them may not be. The resistivity is the ordered model's. Scattering by disorder is left out, and can far outweigh the phonons', so the disordered alloy's may be many times higher.", "The mesh of phonons stands for a supercell 12 Å wide. The electrons' smearing of 0.4 eV, with which the phonons were calculated, can hide a weak charge-density wave. For the sums over the Fermi surface, the phonons and their coupling were interpolated onto a much denser mesh.", "The resistivity that is given without an axis is the inverse of the conductivity's mean over directions, the mean free path is a mean too, and the plasma energy a root mean square.", "Spin fluctuations are left out, and if they are strong here they would add to the resistivity.", "In our tests on 19 superconductors, which were without spin–orbit coupling, λ in PBEsol missed the value inferred from experiment by a factor of 1.4 on average.", "It's in PBEsol since we don't run r²SCAN's linear response with spin–orbit coupling."], "caution": "Some of these results are doubtful; see the notes after them.", "values": {"resistivity_300K_microohm_cm": 38, "resistivity_by_axis_300K_microohm_cm": {"a": 28, "c": 110}, "resistivity_rise_300K_percent_per_K": 0.35, "resistivity_77K_microohm_cm": 6.8, "resistivity_of_8nm_wire_along_best_of_three_axes_300K_microohm_cm": 46, "current_weighted_mean_free_path_300K_nm": 5.0, "drude_lifetime_300K_fs": 13, "electronic_thermal_conductivity_by_wiedemann_franz_300K_W_per_m_K": 19, "plasma_energy_eV": 3.1, "plasma_energy_by_axis_eV": {"a": 3.6, "c": 1.8}, "root_mean_square_fermi_speed_1e6_m_per_s": 0.23, "states_of_both_spins_at_fermi_level_per_eV_per_atom": 1.06, "electron_phonon_coupling_lambda": 0.3, "transport_electron_phonon_coupling": 0.3, "phonon_energy_below_which_half_of_the_transport_coupling_lies_meV": 14, "phonon_energy_below_which_half_of_the_resistivity_at_77K_lies_meV": 13}, "structure": {"cell": {"a": 3.989, "c": 15.823}, "sites": [["Zr", "2a", 0, 0, 0], ["Pd", "4e", 0, 0, 0.2535], ["Pt", "2b", 0, 0, 0.5], ["Pt", "8g", 0, 0.5, 0.1245]], "relaxed_in": "r²SCAN", "starting_structure": "a guess, made by putting other elements into another crystal's structure, and relaxing or resizing it with learned potentials"}, "ground_state": {"method": "r²SCAN", "program": "dft", "energy_above_hull_meV_per_atom": 0, "magnetic_order": "none"}, "notes_on_the_results": {"notes": ["The values aren't for the structure given, but for the one to which it relaxes again in PBEsol without spin–orbit coupling, where its volume is 2.1% smaller.", "In μΩ cm, the resistivity is 1207 times the transport coupling, λ_tr, over the square of the plasma energy in eV, times 0.97 for how fully 300 K excites the phonons, and times 1.03 for the rest: the current favours the states that scatter least, and the bands change within kT of the Fermi level. The rise with temperature and the value at 77 K are by Ziman's formula, which at 77 K lay 10 to 80% above the full Boltzmann equation in our tests.", "The wire is a square one along a, the best of three directions at right angles, whose walls scatter every electron diffusely. Wires in other directions may differ: in our two tests on cubic metals, they gave up to 7% more in NiAl, and about twice as much in ReO₃.", "The mean free path isn't scaled to the converged plasma energy, and its convergence with the mesh for the Fermi surface wasn't checked. With an eighth of the points on the mesh for the Fermi surface, the resistivity comes out within 1%, and the wire's differs by under 1%. The density of states on the mesh for the Fermi surface is 6% below the converged one, so λ is probably about as much too low. The figure that is given for the states at the Fermi level is the converged one, and not the mesh's. There were 2 runs, in which the phonons' mesh, the k-points and the Fermi surface's mesh stood for supercells of the following widths. At 12, 35 and 92 Å, the Fermi surface wasn't well resolved, and λ was 0.30. The run at 12, 35 and 138 Å gave this result. The phonons' own mesh wasn't refined. The phonons were calculated directly at none of the wavevectors that would double the primitive cell, so an instability there could be missed."]}, "run_times": {"this_property": ["PBEsol single point, 2 runs (8 atoms): 6 s (64 k-points) and 20 s (800 k-points) on 4 vCPUs (Intel Xeon).", "PBEsol relaxation (8 atoms, 400 k-points, 6 steps): 24 s on 4 vCPUs (Intel Xeon).", "PBEsol+SOC DFPT electron–phonon coupling with its ground state, Boltzmann resistivity and Eliashberg equations, 2 runs (8 atoms, 243 k-points, 9-point q-mesh): 2.0 h (15,552-point fine k- and q-mesh) and 2.0 h (4,608-point fine k- and q-mesh) on 60 vCPUs (Intel Xeon).", "Together these used 243 vCPU-hours."]}}